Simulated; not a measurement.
{"formula": "Ni12CuSn3", "space_group": "P4/mmm", "property": "relaxed structure and formation energy", "method": {"name": "r²SCAN", "program": "dft", "known_error": "On magnetic metals in our tests, it missed measured formation enthalpies by 0.08 eV per atom and volumes by 2% on average. Its competing phases and elements may have used any of our builds. Put on one zero, their energies agreed within 0.13 meV per atom in nine of ten, but about one magnetic run in fifty ended in another state."}, "notes": ["A learned potential took the relaxation's first steps, and DFT finished it. No distortion of lower symmetry was looked for, except any that an order of spins or orbitals brings, so the crystal may be unstable against one.", "The values with spin–orbit coupling rest on a further run, with no atom moved and the spins started along c. All the others leave it out.", "The hull is built from a list of measured and predicted phases of these elements, in the same method. Most of those were relaxed by a learned potential and then loosely by DFT, which in a few left the potential's cell as it was.", "In our tests the cohesive energies of 22 transition metals missed by 0.4 eV per atom on average, and a compound carries its elements' errors in proportion.", "The states at the Fermi level are averaged over about 0.1 eV.", "A label such as Ni1 counts that element's sites, in the structure's order.", "The formation energy is relative to ferromagnetic fcc Ni, fcc Cu and grey Sn.", "Our list of phases has no other structure of this formula, so none was compared.", "r²SCAN puts grey tin, the reference for Sn, about 0.1 eV per atom too far below white tin, the metal (against the real difference in Mehl et al., arXiv:2010.07168). So a metal's formation energy can be about 0.1 eV too high for each Sn atom, as our fit to measured intermetallics also finds, with a wide scatter. That changes its energy above the hull only where elemental Sn is a competing phase.", "r²SCAN can give a metal moments that are too large, or that the real one lacks, and can choose the wrong order."], "caution": "Some of these results are doubtful; see the notes after them.", "structure": {"cell": {"a": 3.663, "c": 14.438}, "sites": [["Ni", "1a", 0, 0, 0], ["Ni", "1b", 0, 0, 0.5], ["Ni", "2g", 0, 0, 0.2445], ["Ni", "4i", 0, 0.5, 0.1134], ["Ni", "4i", 0, 0.5, 0.371], ["Cu", "1c", 0.5, 0.5, 0], ["Sn", "1d", 0.5, 0.5, 0.5], ["Sn", "2h", 0.5, 0.5, 0.2409]], "relaxed_in": "r²SCAN", "before_relaxation": {"source": "a calculated one from the Alexandria database", "space_group": "P4/mmm", "cell": {"a": 3.708, "c": 14.588}, "sites": [["Ni", "1a", 0, 0, 0], ["Ni", "1b", 0, 0, 0.5], ["Ni", "2g", 0, 0, 0.2443], ["Ni", "4i", 0, 0.5, 0.1137], ["Ni", "4i", 0, 0.5, 0.371], ["Cu", "1c", 0.5, 0.5, 0], ["Sn", "1d", 0.5, 0.5, 0.5], ["Sn", "2h", 0.5, 0.5, 0.241]]}}, "values": {"formation_energy_eV_per_atom": -0.064, "energy_above_hull_meV_per_atom": 36, "cohesive_energy_eV_per_atom": 4.41, "band_gap_eV": 0.0, "states_at_fermi_level_per_eV_per_atom": 0.79, "unenhanced_sommerfeld_coefficient_mJ_per_K2_per_mol_of_atoms": 1.86, "density_g_per_cm3": 9.63, "volume_Å3_per_atom": 12.11, "magnetic_order": "ferromagnetic", "kind_of_order_is_decided_in_this_method": false, "net_moment_μB_per_formula_unit": 2.96, "formation_energy_with_spin_orbit_eV_per_atom": -0.064, "band_gap_with_spin_orbit_eV": 0.0, "states_at_fermi_level_with_spin_orbit_per_eV_per_atom": 0.79, "dimensions_of_bonding": 3, "is_polar": false, "nearest_neighbours_Å": {"Ni–Cu": 2.46, "Ni–Ni": 2.46, "Ni–Sn": 2.59}, "neighbours": {"Ni1": "8 Ni at 2.46 Å and 4 Cu at 2.59 Å [cuboctahedron]", "Ni2 and Ni3": "4 Sn at 2.59 Å and 8 Ni at 2.59 to 2.63 Å [cuboctahedron]", "Ni4": "8 Ni (2 at 2.46, 4 at 2.59 and 2 at 2.63 Å), 2 Cu at 2.46 Å and 2 Sn at 2.60 Å [cuboctahedron]", "Ni5": "8 Ni (6 at 2.59 and 2 at 2.61 Å) and 4 Sn (2 at 2.61 and 2 at 2.62 Å) [cuboctahedron]", "Cu": "12 Ni (8 at 2.46 and 4 at 2.59 Å) [cuboctahedron]", "Sn1 and Sn2": "12 Ni at 2.59 to 2.62 Å [cuboctahedron]"}, "shortest_distances_of_other_pairs_Å": {"Cu–Sn": 3.48, "Cu–Cu": 3.66, "Sn–Sn": 3.66}, "lowest_mixture_of_other_formulas": [{"formula": "Ni3Sn2", "space_group": "Pnma", "share_of_atoms": 0.469, "formation_energy_eV_per_atom": -0.215, "structure_is_from": "the Materials Project"}, {"formula": "Ni", "share_of_atoms": 0.469}, {"formula": "Cu", "share_of_atoms": 0.062}], "energy_above_that_mixture_meV_per_atom": 36}, "notes_on_the_results": {"notes": ["The relaxed crystal is itself among the listed phases, one from Alexandria.", "The magnetic order is undecided, since the lowest states are too close to rank with confidence."]}, "run_times": {"relaxation_and_ground_state": ["The learned potential PET-OMat, first guess at the structure, which DFT may not use (16 atoms): 9 s on 4 vCPUs (Intel Xeon).", "r²SCAN single point, 6 runs (16 atoms): from 16 s (50 k-points, spin-polarised) to 93 s (256 k-points, spin-polarised, light settings) on 4 vCPUs (Intel Xeon), summing to 5.2 min.", "r²SCAN single point, 9 runs (spin-polarised): from 13 s (16 atoms, 256 k-points, light settings) to 4.5 min (32 atoms, 128 k-points, light settings) on 16 vCPUs, summing to 9.6 min.", "r²SCAN relaxation (16 atoms, 196 k-points, spin-polarised, 5 steps): 12 s on 16 vCPUs (AMD EPYC).", "r²SCAN single point, 2 runs (32 atoms, 128 k-points, spin-polarised, light settings): 15 to 30 min each on 16 vCPUs (Intel Xeon).", "r²SCAN single point, 3 runs (32 atoms, 128 k-points, spin-polarised, light settings): 9.2 to 26 min each on 32 vCPUs, summing to 46 min.", "r²SCAN single point, with its SCF unconverged, 2 runs (32 atoms, 128 k-points, spin-polarised, light settings): 3.4 to 9.6 min each on 16 vCPUs.", "r²SCAN single point with band energies (16 atoms, 1,296 k-points, bands at 130 k-points, spin-polarised): 2.0 min on 16 vCPUs (Intel Xeon).", "r²SCAN single point with density of states (16 atoms, 98 k-points, 784-point k-mesh for the density of states, spin-polarised): 13 s on 16 vCPUs (AMD EPYC).", "r²SCAN+SOC single point with density of states (16 atoms, 98 k-points, 784-point k-mesh for the density of states): 42 s on 16 vCPUs (AMD EPYC).", "Together these used 44 vCPU-hours."]}}